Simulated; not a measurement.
{"formula": "Ba2Zn2Al", "space_group": "C2/m", "property": "relaxed structure and formation energy", "method": {"name": "r²SCAN", "program": "dft", "known_error": "On alloys and other crystals with few anions or none in our tests, it missed measured formation enthalpies by 0.05 eV per atom and volumes by 1.5% on average. Its competing phases and elements may have used any of our builds. Put on one zero, their energies agreed within 0.13 meV per atom in nine of ten, but about one magnetic run in fifty ended in another state."}, "notes": ["A learned potential took the relaxation's first steps, and DFT finished it. No distortion of lower symmetry was looked for, except any that an order of spins or orbitals brings, so the crystal may be unstable against one.", "The hull is built from a list of measured and predicted phases of these elements, in the same method. Most of those were relaxed by a learned potential and then loosely by DFT, which in a few left the potential's cell as it was.", "The states at the Fermi level are averaged over about 0.1 eV.", "A label such as Ba1 counts that element's sites, in the structure's order.", "The formation energy is relative to bcc Ba, hcp Zn and fcc Al.", "Our list of phases has no other structure of this formula, so none was compared."], "values": {"formation_energy_eV_per_atom": -0.202, "energy_above_hull_meV_per_atom": 44, "cohesive_energy_eV_per_atom": 2.32, "band_gap_eV": 0.0, "states_at_fermi_level_per_eV_per_atom": 0.82, "unenhanced_sommerfeld_coefficient_mJ_per_K2_per_mol_of_atoms": 1.93, "density_g_per_cm3": 4.62, "volume_Å3_per_atom": 31.1, "magnetic_order": "none", "dimensions_of_bonding": 3, "is_polar": false, "nearest_neighbours_Å": {"Zn–Al": 2.61, "Ba–Zn": 3.39}, "neighbours": {"Ba1": "7 Zn at 3.44 to 4.00 Å, 4 Al (2 at 3.54, 1 at 3.72 and 1 at 3.85 Å) and 3 Ba (1 at 3.76 and 2 at 4.20 Å)", "Ba2": "6 Zn at 3.39 to 3.91 Å, 2 Al at 3.52 Å and 4 Ba (2 at 4.20 and 2 at 4.24 Å)", "Zn1": "3 Al (2 at 2.61 and 1 at 2.66 Å), 2 Zn at 3.25 Å and 6 Ba (4 at 3.44 to 3.56 and 2 at 4.00 Å)", "Zn2": "1 Al at 2.74 Å, 1 Zn at 2.74 Å (Al–Zn–Zn 124°) and 7 Ba at 3.39 to 3.91 Å", "Al": "4 Zn (2 at 2.61, 1 at 2.66 and 1 at 2.74 Å) and 5 Ba (2 at 3.52, 2 at 3.54 and 1 at 3.72 Å)"}, "lowest_mixture_of_other_formulas": [{"formula": "Ba2Zn3", "space_group": "Immm", "share_of_atoms": 0.571, "formation_energy_eV_per_atom": -0.215, "structure_is_from": "Alexandria"}, {"formula": "Ba4Al5", "space_group": "P6_3/mmc", "share_of_atoms": 0.36, "formation_energy_eV_per_atom": -0.292, "structure_is_from": "the Materials Project"}, {"formula": "BaZn5", "space_group": "Cmcm", "share_of_atoms": 0.069, "formation_energy_eV_per_atom": -0.26, "structure_is_from": "the Materials Project"}], "energy_above_that_mixture_meV_per_atom": 44}, "structure": {"cell": {"a": 12.85, "b": 4.558, "c": 12.093, "beta": 118.59}, "sites": [["Ba", "4i", 0.0002, 0, 0.3448], ["Ba", "4i", 0.1992, 0, 0.1143], ["Zn", "4i", 0.304, 0, 0.4457], ["Zn", "4i", 0.4957, 0, 0.8845], ["Al", "4i", 0.2911, 0, 0.6591]], "relaxed_in": "r²SCAN", "before_relaxation": {"source": "a calculated one from the Alexandria database", "space_group": "C2/m", "cell": {"a": 12.84, "b": 4.672, "c": 12.152, "beta": 119.82}, "sites": [["Ba", "4i", 0.0016, 0, 0.3443], ["Ba", "4i", 0.1951, 0, 0.1118], ["Zn", "4i", 0.315, 0, 0.4387], ["Zn", "4i", 0.497, 0, 0.8777], ["Al", "4i", 0.2858, 0, 0.6501]]}}, "notes_on_the_results": {"notes": ["No lower state came from starting with parallel or opposed spins."]}, "run_times": {"relaxation_and_ground_state": ["The learned potential PET-MAD, first guess at the structure, which DFT may not use (10 atoms): 12 s on 4 vCPUs (AMD EPYC).", "r²SCAN single point, 4 runs (10 atoms): from 14 s (120 k-points, light settings) to 29 s (30 k-points, spin-polarised) on 4 vCPUs (AMD EPYC), summing to 76 s.", "r²SCAN single point, 9 runs: from 12 s (10 atoms, 108 k-points, spin-polarised, light settings) to 35 s (20 atoms, 72 k-points, spin-polarised, light settings) on 16 vCPUs (AMD EPYC), summing to 3.0 min.", "r²SCAN relaxation (10 atoms, 144 k-points, 8 steps): 34 s on 16 vCPUs (AMD EPYC).", "r²SCAN single point with band energies (10 atoms, 160 k-points, bands at 238 k-points): 17 s on 16 vCPUs (AMD EPYC).", "Together these used 68 vCPU-minutes."]}}